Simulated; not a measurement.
{"formula": "MnIn2O5", "space_group": "Pnma", "property": "band gap and magnetic moments under pressure", "method": {"name": "r²SCAN+U (U = 1.7 eV on Mn), from cells of slightly less and more volume with the shape and atoms relaxed, at 0 K", "program": "dft", "known_error": "In our tests of r²SCAN on nine mostly stiff crystals without moments, the gap's dE/d ln V was on average 1.0 eV from the measured one and its dE/dP 7 meV per GPa, though a soft crystal's error per GPa can be many times that, and those tests say nothing of a magnet's slopes."}, "notes": ["The remaining notes are on the crystal's structure and ground state.", "In our tests on oxides, the gap in r²SCAN with a U missed measured ones by 0.5 eV on average, and was about as often too wide as too narrow.", "r²SCAN+U can choose the wrong magnetic order, or give one to a crystal that really has none."], "structure": {"cell": {"a": 7.084, "b": 3.539, "c": 14.528}, "sites": [["Mn", "4c", 0.0968, 0.25, 0.0712], ["In", "4c", 0.0991, 0.25, 0.4165], ["In", "4c", 0.177, 0.25, 0.7562], ["O", "4c", 0.238, 0.25, 0.1757], ["O", "4c", 0.3379, 0.25, 0.0043], ["O", "4c", 0.3751, 0.25, 0.3509], ["O", "4c", 0.432, 0.25, 0.5452], ["O", "4c", 0.4383, 0.25, 0.8264]], "relaxed_in": "r²SCAN+U (U = 1.7 eV on Mn)", "starting_structure": "a calculated one from the Alexandria database"}, "values": {"gap_slope_with_pressure_meV_per_GPa": 22.9, "gap_slope_with_log_volume_eV": -4.35, "least_direct_gap_slope_with_log_volume_eV": -4.35, "log_moment_slope_with_log_volume": 0.45, "hydrostatic_bulk_modulus_GPa": 190}, "ground_state": {"method": "r²SCAN+U", "program": "dft", "energy_above_hull_meV_per_atom": 36, "band_gap_eV": 1.59, "magnetic_order": "antiferromagnetic"}, "notes_on_the_results": {"notes": ["With 2% less and more volume (steps of 0.02 in ln V), and the shape and atoms relaxed, in the same magnetic order, the pressure changes by +3.97 and −3.63 GPa, which is a bulk modulus of 190 GPa. Each 1% of volume changes a by 0.40%, b by 0.22% and c by 0.39%.", "The r²SCAN+U gap changes by +87 meV when squeezed and by −86 meV when stretched, so dE/d ln V is −4.35 eV and dE/dP is 22.9 meV per GPa.", "The gap stays direct, so the least direct gap has nearly the same slope.", "The integral of the spin density's size, which is 0.42 μB per atom, changes by −0.87% when squeezed and by +0.94% when stretched, so d ln m/d ln V is 0.45."]}, "run_times": {"this_property": ["r²SCAN+U relaxation in a fixed cell, 6 runs (32 atoms, 112 k-points, spin-polarised): from 42 s (2 steps) to 4.5 min (5 steps) on 16 vCPUs, summing to 12 min.", "r²SCAN+U single point with band energies, 3 runs (32 atoms, 112 k-points, bands at 36 k-points, spin-polarised): 31 to 39 s each on 16 vCPUs (AMD EPYC), summing to 1.7 min.", "Together these used 3.6 vCPU-hours."]}}